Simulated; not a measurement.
{"title": "On bare CoO(100), one Co atom takes 2 HCOO", "sort": "removal by an acid", "process": "A model of a step in thermal atomic layer etching. Materials and reagents are varied systematically, so this pair needn't be a known or workable etch.", "surface": "bare CoO(100). The reacting atom is one of the top Co atoms, chosen for its low coordination. It starts with 5 O as neighbours.", "notation": "Each energy is that of its equation's right side less the left, so it's negative where energy is released. What isn't in square brackets is a gas.", "series": [{"series": "On oxides, a metal atom takes 2 HCOO", "what_changes": "the surface", "here": "bare CoO(100)"}, {"series": "On the (100) face of a rock-salt oxide, a metal atom takes 2 HCOO", "what_changes": "the compound", "here": "CoO"}, {"series": "On bare CoO(100), one Co atom takes 2 of an anionic ligand", "what_changes": "the ligand", "here": "HCOO"}, {"series": "On bare CoO(100), one Co atom takes one HCOO after another", "what_changes": "their number", "here": 2}, {"series": "On oxides, a metal atom takes as many HCOO as its valence", "what_changes": "the surface", "here": "bare CoO(100)"}], "method": {"slab": "The slab was cut from the crystal, at r²SCAN+rVV10's lattice, as a stoichiometric and nonpolar one whose ending the learned potential PET-MAD chose. Both its sides were relaxed in r²SCAN+rVV10 before its lowest atoms were held. Its ions start in high spin, in an antiferromagnetic order. The searches for lower electronic states keep that order, and no Hubbard U is used. For this record DFT relaxed all but the 32 held atoms of the slab's 128 (Co₆₄O₆₄), in a periodic cell of 11.94 by 12.27 Å at 76° (1.42 nm²) that is 25 Å high.", "dft": "Plane-wave PAW DFT in our DFT code, with a cutoff of 570 eV (around which the plane waves fade out), the Γ point alone, Gaussian smearing of 0.02 eV and a dipole correction. Each gas is one molecule in a box, at the same cutoff. Structures were converged on r²SCAN+rVV10's own forces, to 0.03 eV/Å unless a doubt says otherwise, by our optimiser, in which a learned potential only chooses the next point. Each energy is then a single point with a search for lower electronic states, magnetic ones included. The values in HSE06-D3(BJ), rev-vdW-DF2 and RPBE are such single points on r²SCAN+rVV10's structures, and not those methods' own minima or saddles. RPBE has no dispersion term, so can put a state that dispersion binds, as it does a large adsorbed molecule, far too high.", "search": "Each changed surface was searched with the potential PET-MAD-S 1.6, learned from r²SCAN without spin, with D3(BJ) added, in 432 to 480 relaxations from random starts, short hot dynamics, ligands placed anew, hops of anions and hops of protons. That potential was shown Mg in place of Co, and Zn for the reacting atom. The lowest forms were then annealed and ranked again by a second learned potential, for further starts. Only forms in which every ligand is whole and bonded to the reacting atom, and no other metal atom has moved by over 1.6 Å, were counted. Those counts include a deeper search, from new starts and with more moves of anions, for the surface with 1 HCOO on its Co atom and 1 H on its O atoms, the surface with 2 HCOO on its Co atom and 2 H on its O atoms and the surface without its Co atom and with 2 H in its place. The vacancy was also searched without the limit on moves, which gained 0.1 eV at most. Molecules' shapes and spins were searched with the learned potential OrbMol-v2. DFT relaxed the lowest one or few of each, and its own lowest is given. A lower form may exist.", "crystal": "The bulk crystal is CoO in the space group Fm-3m, relaxed in r²SCAN+rVV10, with a 8×8×8 mesh of k-points. It starts as an antiferromagnet, and its largest moment in μB ends at 2.6 in HSE06-D3(BJ), 2.4 in RPBE, 2.4 in rev-vdW-DF2 and 2.5 in r²SCAN+rVV10."}, "known_errors": ["This sort missed our check against whether acetylacetone etches oxide powders continuously, a little or not at all, which tests only an order. Over 9 cases, the energy of an atom's whole removal from one flat face in r²SCAN+rVV10 put 7 of 20 like pairs (35%) in the measured order, where the mark was 75% and chance gives 50%. So these energies alone don't tell which oxides an acid etches. No other acid was tested. Split afterwards, 4 of 6 pairs of one valence were right, but only 3 of the other 14. The likely reason is that these energies lack the entropy of the gas that is used up, and so favour a metal that takes more ligands.", "A search with twice the effort and another seed led DFT to a form of one of the changed surfaces over 0.1 eV lower in 11 of 46 repeated cases (by up to 1.33 eV). Those repeats were made without any deeper search. On halides, slabs with 1.5 to 2.1 times the atoms changed 12 cases' energies by 0.076 eV on average (2.1% of their mean size), and by at most 0.22. VASP, on the same structures and where it found the same total moments, changed 26 cases' energies by 0.035 eV on average (1.3% of their mean size), and by at most 0.18. A finer k-mesh changed 24 cases' energies by 0.007 eV on average (0.2% of their mean size), and by at most 0.08.", "With two or more ligands on the atom, one search alone can miss a far lower form. ", "Molecules and crystals passed our check of the changes between like cases, against measured or tabulated enthalpies, which include the vibrations that these energies lack. r²SCAN+rVV10's mean errors, with their shares of the enthalpies' mean size, were 0.17 eV (5%) for 19 sublimations of halides, 0.10 eV (9%) for 13 gaseous dimers and adducts, 0.31 eV (33%) for 9 gas reactions that each exchange two to four F for Cl (half of it from InF₃ alone) and 0.33 eV (35%) for 4 reactions that form gaseous acetylacetonates. In the first two groups its values mostly lie above the enthalpies. On r²SCAN+rVV10's structures the four shares were 4, 8, 50 and 52% in HSE06-D3(BJ); 11, 10, 39 and 46% in rev-vdW-DF2; 43, 42, 41 and 53% in RPBE; 4, 5, 35 and 24% in ωB97M-V.", "Energies are electronic ones, extrapolated to no smearing, with no zero-point, thermal or entropy terms and no spin–orbit coupling. They hold for this slab and coverage, and the slab's size wasn't varied for this case.", "These are differences between minima. No barrier was calculated, nor any decomposition of the ligands, and each gas is the one written molecule, though some would condense or form larger ones."], "doubts": ["Some of these results are doubtful; see the notes after them."], "values": [{"quantity": "energy to take up the last ligand from its acid", "definition": "[the surface with 1 HCOO on its Co atom and 1 H on its O atoms] + HCOOH → [the surface with 2 HCOO on its Co atom and 2 H on its O atoms]", "eV": {"r²SCAN+rVV10": -1.44, "HSE06-D3(BJ)": -0.95, "rev-vdW-DF2": -1.73, "RPBE": -0.75}, "agreement": "The 3 methods with dispersion agree on the sign, and span 0.78 eV, or 54% of r²SCAN+rVV10's value. RPBE, without dispersion, has the same sign as r²SCAN+rVV10."}, {"quantity": "energy for the atom to leave with its ligands", "definition": "[the surface with 2 HCOO on its Co atom and 2 H on its O atoms] → [the surface without its Co atom and with 2 H in its place] + Co(HCOO)₂", "eV": {"r²SCAN+rVV10": 3.49, "HSE06-D3(BJ)": 3.13, "rev-vdW-DF2": 3.12, "RPBE": 1.35}, "agreement": "The 3 methods with dispersion agree on the sign, and span 0.37 eV, or 11% of r²SCAN+rVV10's value. RPBE, without dispersion, has the same sign as r²SCAN+rVV10."}, {"quantity": "energy of the whole removal from this site", "definition": "[the starting surface] + 2 HCOOH → [the surface without its Co atom and with 2 H in its place] + Co(HCOO)₂", "eV": {"r²SCAN+rVV10": 0.46, "HSE06-D3(BJ)": 0.7, "rev-vdW-DF2": 0.01, "RPBE": 0.05}, "agreement": "The 3 methods with dispersion agree on the sign, and span 0.69 eV, or 150% of r²SCAN+rVV10's value. RPBE, without dispersion, has the same sign as r²SCAN+rVV10."}, {"quantity": "energy of the whole removal from the bulk crystal", "definition": "[one Co atom's share of the bulk crystal] + 2 HCOOH → Co(HCOO)₂ + H₂O", "eV": {"r²SCAN+rVV10": 1.12, "HSE06-D3(BJ)": 0.99, "rev-vdW-DF2": 1.0, "RPBE": 0.24}, "agreement": "The 3 methods with dispersion agree on the sign, and span 0.13 eV, or 12% of r²SCAN+rVV10's value. RPBE, without dispersion, has the same sign as r²SCAN+rVV10."}], "notes": ["With 2 HCOO, a form with a ligand on a neighbouring atom may lie lower.", "In rev-vdW-DF2 a slab has next to no gap where r²SCAN+rVV10 gives it one, so those values are less sure.", "HSE06-D3(BJ)'s values are less sure, since the program warned of the starting surface, the surface with 1 HCOO on its Co atom and 1 H on its O atoms, the surface with 2 HCOO on its Co atom and 2 H on its O atoms and the surface without its Co atom and with 2 H in its place (dispersion reference change).", "D3's coefficients for Co switch near these structures, by a step of about 0.08 eV for each such atom, so HSE06-D3(BJ)'s values, and any that build on them, are less sure.", "RPBE's values are less sure, since the program warned of Co(HCOO)₂ (changed orbitals)."], "states": {"about": "All of these are r²SCAN+rVV10's, unless a key names another method. An atom's number is its place in the cell, and a bonded neighbour is any atom within about 1.3 times the sum of the covalent radii. Atoms' moments are Hirshfeld's. A slab's gap and edges are those of the whole thin slab at its k-points, surface states and underside included, so they aren't the material's own. Where a molecule has no bound empty level, its LUMO is a state of its box. The dipole is the whole cell's, and is positive where its positive end is on top. Numbers differ from state to state. Positions are those of the reacting atom, its ligands and their bonded neighbours, or of the atoms around a vacancy, with the vacuum along +z.", "each": [{"state": "the starting surface", "formula": "Co₆₄O₆₄", "bonded_neighbours_Å": {"Co55": "O103 2.09, O106 2.09, O81 2.10, O108 2.12, O105 2.12"}, "bonds_that_tie_it_to_the_surface_Å": {"Co55": [2.09, 2.09, 2.1, 2.12, 2.12]}, "bader_charges_e": {"Co55": 1.3}, "moments_muB": {"cell": 0.0, "Co55": 2.58, "sizes on the other Co": "2.53 to 2.58"}, "gap_eV": {"r²SCAN+rVV10": 1.05, "HSE06-D3(BJ)": 3.11}, "band_edges_from_the_vacuum_eV": {"r²SCAN+rVV10": {"highest_filled": -4.02, "lowest_empty": -2.96}, "HSE06-D3(BJ)": {"highest_filled": -5.07, "lowest_empty": -1.96}}, "dipole_e_Å": -0.01, "positions_Å": "Co55 2.99 6.04 12.30; O81 2.99 5.98 10.21; O103 1.49 7.51 12.33; O105 1.49 4.53 12.33; O106 4.48 7.51 12.33; O108 4.48 4.53 12.33"}, {"state": "the surface with 1 HCOO on its Co atom and 1 H on its O atoms", "formula": "Co₆₄CH₂O₆₆", "other_starts_relaxed_by_dft_lie_higher_by_eV": [0.01, 0.01, 0.01], "bonded_neighbours_Å": {"Co55": "O129 2.01, O108 2.06, O81 2.12, O105 2.13, O106 2.20", "H133": "O103 0.97"}, "bonds_that_tie_it_to_the_surface_Å": {"Co55": [2.06, 2.12, 2.13, 2.2]}, "ligands'_bonds_to_metal_atoms_Å": ["HCOO: O129–Co55 2.01, O131–Co56 2.02"], "rise_from_its_starting_place_Å": 0.13, "bader_charges_e": {"Co55": 1.34, "O129": -1.26, "O131": -1.26, "sum over the ligands": -0.76}, "moments_muB": {"cell": 0.0, "Co55": 2.58, "sizes on the other Co": "2.53 to 2.58"}, "gap_eV": {"r²SCAN+rVV10": 1.05, "HSE06-D3(BJ)": 3.15}, "dipole_e_Å": -0.1}, {"state": "the surface with 2 HCOO on its Co atom and 2 H on its O atoms", "formula": "Co₆₄C₂H₄O₆₈", "other_starts_relaxed_by_dft_lie_higher_by_eV": [0.06, 0.08, 0.09, 0.45], "bonded_neighbours_Å": {"Co55": "O108 1.91, O106 1.92, O137 1.98, O131 2.16", "H129": "O105 0.97", "H130": "O103 0.97"}, "bonds_that_tie_it_to_the_surface_Å": {"Co55": [1.91, 1.92]}, "ligands'_bonds_to_metal_atoms_Å": ["HCOO: O131–Co55 2.16, O131–Co60 2.07, O133–Co61 2.05", "HCOO: O135–Co56 2.04, O137–Co55 1.98"], "rise_from_its_starting_place_Å": 0.83, "bader_charges_e": {"Co55": 1.23, "O131": -1.26, "O133": -1.24, "O135": -1.25, "O137": -1.28, "sum over the ligands": -1.5}, "moments_muB": {"cell": 0.0, "Co55": 2.47, "sizes on the other Co": "2.50 to 2.60"}, "gap_eV": {"r²SCAN+rVV10": 0.93, "HSE06-D3(BJ)": 3.14}, "band_edges_from_the_vacuum_eV": {"r²SCAN+rVV10": {"highest_filled": -3.94, "lowest_empty": -3.0}, "HSE06-D3(BJ)": {"highest_filled": -4.99, "lowest_empty": -1.85}}, "dipole_e_Å": 0.05, "positions_Å": "Co55 3.94 6.01 13.13; Co56 3.02 9.10 12.42; Co60 6.22 6.00 12.33; Co61 5.99 3.02 12.46; O103 1.10 7.47 12.43; O105 1.43 4.25 12.56; O106 4.56 7.63 12.31; O108 4.41 4.38 12.27; H129 1.54 4.77 13.36; H130 1.68 7.18 13.16; O131 5.72 5.76 14.33; C132 5.88 4.65 14.95; O133 6.02 3.52 14.45; H134 5.89 4.72 16.05; O135 2.90 8.76 14.43; C136 2.71 7.71 15.06; O137 2.67 6.53 14.56; H138 2.55 7.77 16.15"}, {"state": "HCOOH", "formula": "CH₂O₂", "bonded_neighbours_Å": {"H1": "O2 0.97"}, "bader_charges_e": {"H1": 0.59, "O4": -1.21}}, {"state": "the surface without its Co atom and with 2 H in its place", "formula": "Co₆₃H₂O₆₄", "other_starts_relaxed_by_dft_lie_higher_by_eV": [0.19], "bonded_neighbours_Å": {"H128": "O105 0.97", "H129": "O104 0.97", "O105": "H128 0.97, Co59 2.07, Co49 2.09, Co25 2.14", "O80": "Co27 2.03, Co23 2.03, Co25 2.05, Co47 2.07, Co14 2.07", "O104": "H129 0.97, Co61 2.03, Co54 2.04, Co27 2.22", "O102": "Co52 2.01, Co55 2.03, Co50 2.05, Co14 2.11", "O107": "Co60 1.94, Co61 2.02, Co59 2.02, Co47 2.08", "Co55": "O102 2.03, O78 2.03, O99 2.03, O96 2.07", "Co61": "O111 2.00, O107 2.02, O104 2.03, O84 2.10", "Co50": "O103 2.00, O73 2.02, O98 2.05, O102 2.05"}, "moments_muB": {"cell": -3.0, "sizes on the other Co": "2.52 to 2.58"}, "gap_eV": {"r²SCAN+rVV10": 1.03, "HSE06-D3(BJ)": 3.08}, "dipole_e_Å": 0.06, "positions_Å": "Co50 -0.12 6.24 12.24; Co55 2.77 9.10 12.23; Co61 3.20 2.97 12.32; O80 2.99 5.97 10.12; O102 1.33 7.68 12.38; O104 1.61 4.23 12.49; O105 4.66 7.39 12.37; O107 4.70 4.32 12.35; H128 3.91 7.10 12.92; H129 1.80 4.95 13.10"}, {"state": "Co(HCOO)₂", "formula": "CoC₂H₂O₄", "other_starts_relaxed_by_dft_lie_higher_by_eV": [0.07], "bonded_neighbours_Å": {"Co1": "O4 2.01, O8 2.01, O6 2.01, O2 2.01, C7 2.32, C3 2.32"}, "bader_charges_e": {"Co1": 1.31, "O2": -1.21, "O4": -1.21, "O6": -1.21, "O8": -1.21}, "moments_muB": {"molecule": 3.0, "Co1": 2.65}, "homo_lumo_gap_eV": {"r²SCAN+rVV10": 2.32, "HSE06-D3(BJ)": 5.23}, "positions_Å": "Co1 7.93 9.49 8.00; O2 7.74 11.49 7.91; C3 9.00 11.55 7.99; O4 9.68 10.48 8.08; H5 9.51 12.52 7.98; O6 7.22 7.96 6.91; C7 6.84 7.44 8.00; O8 7.06 8.04 9.09; H9 6.32 6.47 8.00"}, {"state": "H₂O", "formula": "H₂O", "bonded_neighbours_Å": {"H1": "O2 0.96"}, "bader_charges_e": {"H1": 0.57, "O2": -1.14}}]}, "notes_on_the_results": {"doubts": ["The relaxation of the surface with 2 HCOO on its Co atom and 2 H on its O atoms ran out of steps, with a largest force of 0.10 eV/Å.", "The relaxation of the surface without its Co atom and with 2 H in its place ran out of steps, with a largest force of 0.04 eV/Å."]}, "run_times": ["r²SCAN+rVV10 relaxation in our DFT code, with the learned potential PET-MAD choosing the steps, 20 runs (128 to 138 atoms): 1,036 to 4,606 s each on 16 vCPUs (AMD EPYC, Intel Xeon).", "r²SCAN+rVV10 single point in our DFT code, with a search for lower electronic states, 14 runs (128 to 138 atoms): 737 to 7,545 s each on 16 vCPUs (AMD EPYC, Intel Xeon).", "search for low forms with the learned potential PET-MAD and D3(BJ), 8 runs (129 to 138 atoms): 1,046 to 3,514 s each on 16 vCPUs (AMD EPYC, Intel Xeon).", "search for low forms with the learned potential PET-MAD and D3(BJ) (128 atoms): 2,340 s on 32 vCPUs (AMD EPYC).", "rev-vdW-DF2 single point in our DFT code, with a search for lower electronic states, 5 runs (128 to 138 atoms): 273 to 688 s each on 16 vCPUs (AMD EPYC, Intel Xeon).", "RPBE single point in our DFT code, with a search for lower electronic states, 5 runs (128 to 138 atoms): 683 to 1,642 s each on 16 vCPUs (AMD EPYC, Intel Xeon).", "HSE06-D3(BJ) single point in our DFT code, with a search for lower electronic states (128 atoms): 78 s on one H200.", "anneals by molecular dynamics, and relaxations with a learned potential, and not DFT, 4 runs (129 to 138 atoms): 112 to 148 s each on one shared H100.", "HSE06-D3(BJ) single point in our DFT code, with a search for lower electronic states, 4 runs (129 to 138 atoms): 3,829 to 10,338 s each on 16 vCPUs (AMD EPYC, Intel Xeon).", "search for a molecule's low forms with the learned potential OrbMol-v2, 3 runs (3 to 9 atoms): 8 to 26 s each on 8 vCPUs (AMD EPYC, Intel Xeon).", "r²SCAN+rVV10 relaxation of a molecule in our DFT code, with the learned potential OrbMol-v2 choosing the steps, 4 runs (3 to 9 atoms): 14 to 629 s each on 16 vCPUs (AMD EPYC, Intel Xeon).", "r²SCAN+rVV10 single point of a molecule in our DFT code, with a search for lower electronic states, 2 runs (3 to 5 atoms): 32 to 40 s each on 8 vCPUs (AMD EPYC).", "rev-vdW-DF2 single point of a molecule in our DFT code, with a search for lower electronic states, 2 runs (3 to 5 atoms): 18 to 21 s each on 8 vCPUs (AMD EPYC).", "RPBE single point of a molecule in our DFT code, with a search for lower electronic states, 2 runs (3 to 5 atoms): 11 to 13 s each on 8 vCPUs (AMD EPYC).", "HSE06-D3(BJ) single point of a molecule in our DFT code, with a search for lower electronic states, 2 runs (3 to 5 atoms): 20 to 28 s each on 8 vCPUs (AMD EPYC).", "ωB97M-V single point of a molecule in our DFT code, with a search for lower electronic states, 2 runs (3 to 5 atoms): 66 to 72 s each on 8 vCPUs (AMD EPYC).", "r²SCAN+rVV10 single point of a molecule in our DFT code, with a search for lower electronic states, 2 runs (9 atoms): 218 to 339 s each on 16 vCPUs (AMD EPYC, Intel Xeon).", "rev-vdW-DF2 single point of a molecule in our DFT code, with a search for lower electronic states (9 atoms): 73 s on 16 vCPUs (AMD EPYC).", "RPBE single point of a molecule in our DFT code, with a search for lower electronic states (9 atoms): 67 s on 16 vCPUs (Intel Xeon).", "HSE06-D3(BJ) single point of a molecule in our DFT code, with a search for lower electronic states (9 atoms): 12 s on one H200.", "ωB97M-V single point of a molecule in our DFT code, with a search for lower electronic states (9 atoms): 34 s on one H200.", "r²SCAN+rVV10 single point of the bulk crystal in our DFT code, with a search for lower electronic states (4 atoms): 20 s on 16 vCPUs (AMD EPYC).", "rev-vdW-DF2 single point of the bulk crystal in our DFT code, with a search for lower electronic states (4 atoms): 9 s on 16 vCPUs (AMD EPYC).", "RPBE single point of the bulk crystal in our DFT code, with a search for lower electronic states (4 atoms): 10 s on 16 vCPUs (AMD EPYC).", "HSE06-D3(BJ) single point of the bulk crystal in our DFT code, with a search for lower electronic states (4 atoms): 21 s on one H200."]}